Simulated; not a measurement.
{"formula": "MgAlON", "space_group": "Pca2_1", "property": "Seebeck coefficient against doping and temperature", "of": {"carriers": "electrons"}, "method": {"name": "Boltzmann equation at a constant relaxation time, on r²SCAN's bands with spin–orbit coupling", "program": "The DFT code and BoltzTraP2 26.3.1", "known_error": "In our only tests with gaps over 1 eV in r²SCAN, on three oxides and TiCoSb, whose gaps reach 2.2 eV, it fell short of all 14 measured coefficients, typically by a third."}, "notes": ["BoltzTraP2 interpolated the bands from 161 k-points that symmetry leaves distinct, and misses further points near the edges by about 1 meV.", "Each mass is that of one parabolic band with as many electrons and the same conductivity or Seebeck coefficient.", "The values without an axis are for grains of all orientations side by side.", "While one sign of carrier conducts, the coefficient depends on how the relaxation time changes with energy, and not on its length. The second set of values has scattering in proportion to the density of states, which in doped crystals missed measurements by more, nearly always falling short, and sometimes had the wrong sign.", "The highest power factor is sought among the dopings of 10¹⁷ to 10²¹ per cm³ that give the coefficient the carriers' own sign, and leave the Fermi level within 0.5 eV of the gap.", "Doping only moves the Fermi level in the static crystal's bands, which is crude at 10²¹ per cm³. Phonon drag and polarons are left out, and whether the crystal can be so doped or so heated isn't calculated.", "The remaining notes are on the crystal's structure and ground state.", "The gap in r²SCAN is typically 20 to 30% too narrow, by our tests."], "caution": "Some of these results are doubtful; see the notes after them.", "structure": {"cell": {"a": 5.525, "b": 6.355, "c": 5.062}, "sites": [["Mg", "4a", 0.0829, 0.1343, 0], ["Al", "4a", 0.0867, 0.6143, 0.0067], ["O", "4a", 0.067, 0.1382, 0.6016], ["N", "4a", 0.0975, 0.6105, 0.6374]], "relaxed_in": "r²SCAN", "starting_structure": "a calculated one from the Open Quantum Materials Database"}, "values": {"net_doping_per_cm3": [1e+18, 1e+19, 1e+20, 1e+21], "seebeck_coefficient_microvolt_per_K": {"300 K": [-352, -168, -48, null], "600 K": [-443, -250, -91, null], "900 K": [-497, -301, -128, null]}, "seebeck_coefficient_with_scattering_by_density_of_states_microvolt_per_K": {"300 K": [-303, -128, -27, null], "600 K": [-393, -202, -57, null], "900 K": [-445, -251, -85, null]}, "seebeck_coefficient_by_axis_microvolt_per_K": {"a": {"300 K": [-352, -168, -47, null], "600 K": [-442, -249, -91, null], "900 K": [-496, -301, -127, null]}, "b": {"300 K": [-353, -168, -48, null], "600 K": [-444, -250, -92, null], "900 K": [-498, -302, -129, null]}, "c": {"300 K": [-352, -167, -47, null], "600 K": [-442, -249, -90, null], "900 K": [-496, -300, -127, null]}}, "conductivity_over_relaxation_time_1e18_per_ohm_m_s": {"300 K": [0.083, 0.82, 7.5, null], "600 K": [0.08, 0.79, 7.4, null], "900 K": [0.077, 0.77, 7.2, null]}, "conductivity_over_relaxation_time_by_axis_1e18_per_ohm_m_s": {"a": {"300 K": [0.081, 0.8, 7.4, null], "600 K": [0.078, 0.78, 7.3, null], "900 K": [0.076, 0.75, 7.1, null]}, "b": {"300 K": [0.086, 0.85, 8.0, null], "600 K": [0.083, 0.83, 7.8, null], "900 K": [0.081, 0.81, 7.7, null]}, "c": {"300 K": [0.081, 0.8, 7.3, null], "600 K": [0.078, 0.77, 7.1, null], "900 K": [0.075, 0.74, 7.0, null]}}, "fermi_level_above_the_conduction_band_bottom_eV": {"300 K": [-0.04, 0.04, 0.22, null], "600 K": [-0.14, 0.0, 0.21, null], "900 K": [-0.25, -0.07, 0.19, null]}, "conductivity_mass_in_electron_masses": {"300 K": [0.34, 0.34, 0.37, null], "600 K": [0.35, 0.36, 0.38, null], "900 K": [0.37, 0.37, 0.39, null]}, "seebeck_mass_in_electron_masses": {"300 K": [0.33, 0.33, 0.34, null], "600 K": [0.34, 0.34, 0.35, null], "900 K": [0.34, 0.34, 0.35, null]}, "highest_power_factor_over_relaxation_time_1e10_W_per_m_K2_s": {"300 K": 2.4, "600 K": 6.6, "900 K": 12}, "doping_at_that_power_factor_per_cm3": {"300 K": 2e+19, "600 K": 5e+19, "900 K": 9e+19}, "seebeck_coefficient_at_that_power_factor_microvolt_per_K": {"300 K": -131, "600 K": -136, "900 K": -135}, "gap_of_these_bands_eV": 3.57}, "ground_state": {"method": "r²SCAN", "program": "dft", "energy_above_hull_meV_per_atom": 85, "magnetic_order": "none"}, "notes_on_the_results": {"notes": ["The bands have a gap of 3.57 eV, against a gap of 3.57 eV without spin–orbit coupling.", "Within 0.3 eV of their bottom, the conduction bands have minima at Γ (one valley).", "A null Seebeck coefficient at one doping is where the Fermi level would lie over 0.5 eV beyond the gap, which wasn't calculated."]}, "run_times": {"this_property": ["r²SCAN+SOC single point with band energies, 3 runs (16 atoms, 48 k-points): from 16 s (bands at 54 k-points) to 24 s (bands at 83 k-points) on 16 vCPUs (AMD EPYC), summing to 57 s.", "BoltzTraP2, band interpolation and Boltzmann transport (16 atoms, 18 bands, 161 irreducible k-points): 7 s on 4 vCPUs (Intel Xeon).", "BoltzTraP2, band interpolation and search for valleys (16 atoms, 18 bands, 161 irreducible k-points): 2 s on 4 vCPUs (Intel Xeon).", "Together these used 16 vCPU-minutes."]}}